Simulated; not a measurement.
{"material": "amorphous SiO₂/largely crystalline HfO₂ with an oxide layer of 75% Mo and 25% Sc", "family": "dipole layers between amorphous silica and largely crystalline hafnia", "design": {"dopant": "Sc", "codopant": "Mo", "share": 75}, "added_cations_1e14_per_cm2": {"Mo": 5.44, "Sc": 1.81}, "method": "Learned potentials made this structure. NEP89 quenched the two films, and PET-MAD relaxed them, and then, with every mass set to 25 u, melted the middle of the stack at 5000 K, held it at 3200 K for 4.5 ps, cooled it to 1400 K in 9 ps and then to 100 K, and relaxed it. r²SCAN at 500 eV (PAW, Γ point, dipole correction) then relaxed it for up to 12 steps, towards 0.12 eV/Å. Atoms tagged 0 stayed where the potentials put them, and those tagged 2 moved as one body. The undoped stacks' and crystalline oxides' values were calculated beforehand in the DFT code, with the same PAW files. A threshold shift is the vacuum step of a blank, which is the same stack with a layer of HfO₂, less this stack's.", "check_against_measurements": "This method missed its check: for six elements, differences between mean shifts were 0.32 V off, where 0.25 was allowed and predicting no change gives 0.44. That supports a large change's direction, and not its size. The other quantities are unchecked. No measured shift was compared for Mo. Measured with Sc alone, in other stacks: −0.05 V for a whole film of its oxide, with fixed charge taken out (Adachi et al., ECS Transactions 11(4), 157, 2007).", "limits": "There is no silicon channel, gate metal or fixed charge, and the layer was put at the interface by hand. The potentials have no explicit long-range electrostatics. PET-MAD's energies favour large dipoles more than r²SCAN's do, so it probably exaggerates differences between layers. The slab's free faces can set its gap. The melt's height is fixed by an assumed volume for each oxide, which the added thickness mostly repeats.", "note": "This is one small glass. Its step scatters from glass to glass by 0.6 to 1.2 V, depending on the layer, so only the mean of many is a prediction. A state's shares are as the DFT code divides it among the atoms, and another division would give other shares.", "zero_of_the_shifts": "The blank only adds HfO₂ to HfO₂, which should shift nothing, yet its vacuum step lies 0.26 ± 0.05 V from that of the stack with no layer, for an unknown cause. So the zero of these shifts is unsure by about that much, and those from the blank were mostly more negative than the measured ones. This layer's mean shift is negative from the blank and positive from the stack with no layer, so the calculation doesn't show which way it moves a threshold.", "threshold_shift_of_all_cells_V": {"mean": -0.142, "standard_error": 0.07, "cells": 127, "mean_from_the_stack_with_no_layer": 0.121}, "r2SCAN": {"vacuum_step_hafnia_less_silica_eV": -0.738, "slab_gap_eV": 2.235, "highest_filled_state_shares": {"Si": 0.0, "O": 0.95, "Hf": 0.03, "Mo": 0.02, "Sc": 0.0}, "lowest_empty_state_shares": {"Si": 0.02, "O": 0.39, "Hf": 0.0, "Mo": 0.59, "Sc": 0.0}, "threshold_shift_V": -0.867, "largest_force_left_eV_per_angstrom": 0.076, "dopants": {"Mo": {"effective_coordination_number": 4.24, "oxygen_bond_angstrom": 1.809, "share_of_its_oxygens_on_Si": 0.21, "share_of_its_oxygens_on_Hf": 0.5}, "Sc": {"effective_coordination_number": 5.41, "oxygen_bond_angstrom": 2.111, "share_of_its_oxygens_on_Si": 0.0, "share_of_its_oxygens_on_Hf": 0.8}}, "Si_O_Si_bridges": 45, "oxygens_on_one_Si": 6, "O_O_bonds": 0}, "structure_from_the_learned_potentials": {"cell_angstrom": [10.5, 10.5, 31.0], "elements": "Si Si O O Si O O Si O Si Si Si O O O O Si Si O O O O Si O O O O O Si O Si O O O O O Si O Si O Si O O O O O O O O O Si O Si Si Si Si O Si O O O O O Si Si O O O O O O Si O Hf O Hf O O O O O O O O O Hf O Hf Hf O O O O O O Hf Hf O Hf Hf O O O O O O Hf Hf O Hf Hf Hf O O Hf O Hf O O Hf O Hf O O Hf Hf O Hf O O O O O O Hf O O O O Hf O Hf O O O Mo O O O O O O Mo O O O Mo O O Mo Sc Mo O O O Sc O O Mo O O O O", "tags": "01100001000110100010110101011010010101101011100000010111000111101101010122212111112121121221121211112112222111212221222222221211222111221122111111111111111111111111111111111", "positions_angstrom": [[4.136, 7.156, 6.664], [7.409, 9.98, 12.498], [7.561, 2.584, 11.421], [8.192, 3.64, 8.983], [0.783, 10.255, 6.316], [3.46, 0.611, 9.348], [5.888, 6.121, 8.883], [4.068, 6.351, 11.916], [10.328, 5.417, 8.261], [1.398, 2.364, 6.81], [1.23, 7.497, 6.235], [6.945, 7.075, 12.761], [8.618, 9.616, 11.476], [1.045, 3.868, 6.386], [2.62, 2.828, 10.438], [9.166, 0.664, 9.181], [3.33, 0.616, 7.741], [4.938, 7.411, 9.28], [5.435, 6.451, 12.827], [4.761, 0.127, 7.202], [5.39, 2.369, 13.096], [8.082, 6.117, 13.468], [5.347, 4.935, 7.861], [3.133, 0.909, 12.178], [4.253, 4.158, 8.77], [6.839, 8.642, 13.248], [7.31, 9.97, 7.417], [1.148, 6.329, 10.322], [9.076, 8.11, 11.064], [4.71, 5.647, 6.545], [8.61, 3.424, 10.516], [0.608, 2.029, 8.191], [0.932, 1.259, 5.681], [1.103, 0.655, 10.429], [3.703, 7.352, 8.223], [4.045, 4.845, 11.329], [5.804, 9.42, 7.486], [5.169, 2.531, 10.524], [9.181, 5.105, 12.816], [8.168, 1.87, 7.036], [10.496, 1.488, 9.591], [9.794, 10.191, 6.913], [7.297, 9.884, 16.123], [6.27, 0.332, 11.712], [2.569, 6.719, 12.489], [0.265, 6.257, 5.792], [1.03, 7.616, 7.865], [5.348, 8.243, 6.417], [2.071, 10.156, 7.334], [5.714, 8.797, 8.989], [7.937, 3.423, 7.409], [10.038, 2.686, 10.561], [8.584, 0.428, 7.66], [2.622, 1.198, 10.631], [4.007, 3.642, 10.261], [1.026, 6.605, 11.934], [6.418, 3.913, 7.232], [10.377, 4.962, 6.699], [2.784, 7.264, 5.807], [4.356, 7.437, 10.759], [10.405, 7.819, 12.001], [8.783, 4.831, 11.274], [2.27, 2.483, 19.496], [0.256, 6.779, 9.03], [6.115, 1.948, 11.68], [7.678, 7.269, 11.299], [2.973, 2.084, 7.111], [9.545, 7.745, 9.555], [0.846, 8.879, 5.465], [0.254, 5.477, 12.826], [8.918, 4.305, 6.454], [8.381, 0.187, 15.239], [3.53, 0.32, 25.471], [10.15, 7.317, 24.007], [6.016, 2.068, 23.707], [6.144, 7.358, 20.221], [6.014, 5.567, 23.714], [7.397, 7.276, 21.794], [2.026, 3.774, 21.61], [2.19, 7.267, 21.493], [7.18, 4.114, 18.345], [4.583, 8.686, 16.105], [0.765, 9.066, 23.715], [6.776, 7.011, 15.505], [0.763, 5.568, 23.721], [8.656, 5.607, 21.486], [5.134, 5.556, 20.011], [2.237, 2.068, 25.099], [3.29, 2.12, 21.321], [8.779, 3.816, 25.476], [8.74, 2.073, 23.512], [4.751, 0.345, 21.698], [6.345, 7.806, 18.094], [3.492, 2.075, 23.515], [4.591, 3.752, 21.817], [10.15, 3.818, 24.004], [8.795, 2.22, 21.328], [10.126, 9.018, 19.94], [0.746, 7.284, 19.992], [6.144, 3.721, 19.931], [6.015, 9.067, 23.712], [4.593, 8.839, 19.777], [4.692, 2.226, 19.662], [3.491, 9.066, 23.519], [3.528, 3.817, 25.474], [8.737, 5.567, 23.519], [2.236, 5.566, 25.104], [3.416, 9.121, 17.863], [0.198, 1.867, 20.508], [8.731, 8.961, 21.406], [2.236, 9.066, 25.102], [9.084, 5.025, 18.437], [8.779, 0.32, 25.466], [8.777, 7.318, 25.477], [7.485, 9.066, 25.1], [9.974, 7.324, 21.851], [10.153, 0.318, 23.999], [6.338, 3.816, 25.525], [3.487, 5.567, 23.517], [7.487, 2.068, 25.096], [3.527, 7.317, 25.472], [4.903, 0.318, 24.001], [6.34, 0.32, 25.525], [1.087, 3.816, 25.531], [3.266, 8.979, 21.345], [7.485, 5.566, 25.102], [0.354, 6.53, 18.117], [3.465, 5.526, 21.327], [1.09, 0.319, 25.525], [1.087, 7.32, 25.535], [6.337, 7.318, 25.528], [7.121, 9.337, 20.246], [9.252, 3.409, 19.589], [9.369, 0.307, 21.894], [4.899, 3.817, 24.0], [8.739, 9.064, 23.517], [4.693, 7.325, 21.839], [2.257, 0.28, 21.226], [0.765, 2.069, 23.712], [4.9, 7.315, 24.001], [1.564, 5.489, 15.93], [5.739, 0.285, 19.898], [7.979, 6.288, 19.605], [7.392, 4.001, 21.461], [3.262, 4.018, 17.471], [0.778, 3.645, 20.067], [3.152, 6.968, 17.717], [3.972, 1.501, 15.387], [2.823, 3.393, 13.772], [4.835, 0.206, 18.074], [9.023, 4.658, 16.37], [2.216, 5.366, 19.725], [6.28, 8.334, 16.427], [9.936, 3.838, 21.964], [0.664, 4.028, 18.256], [9.788, 9.913, 15.3], [8.232, 3.475, 15.354], [9.009, 3.727, 13.708], [2.31, 0.407, 17.877], [2.135, 5.483, 17.512], [0.926, 0.149, 19.576], [3.68, 1.962, 13.743], [1.366, 1.242, 15.361], [7.917, 0.429, 13.712], [7.148, 1.692, 20.242], [3.552, 2.02, 17.874], [8.523, 1.721, 15.843], [1.837, 9.018, 16.378], [0.786, 10.458, 16.347], [10.33, 0.42, 17.782], [10.304, 5.449, 20.251], [6.595, 3.782, 15.278], [2.102, 8.841, 19.462]]}, "structure_after_r2SCAN": {"cell_angstrom": [10.5, 10.5, 31.0], "elements": "Si Si O O Si O O Si O Si Si Si O O O O Si Si O O O O Si O O O O O Si O Si O O O O O Si O Si O Si O O O O O O O O O Si O Si Si Si Si O Si O O O O O Si Si O O O O O O Si O Hf O Hf O O O O O O O O O Hf O Hf Hf O O O O O O Hf Hf O Hf Hf O O O O O O Hf Hf O Hf Hf Hf O O Hf O Hf O O Hf O Hf O O Hf Hf O Hf O O O O O O Hf O O O O Hf O Hf O O O Mo O O O O O O Mo O O O Mo O O Mo Sc Mo O O O Sc O O Mo O O O O", "tags": "01100001000110100010110101011010010101101011100000010111000111101101010122212111112121121221121211112112222111212221222222221211222111221122111111111111111111111111111111111", "positions_angstrom": [[4.136, 7.156, 6.664], [7.462, 9.979, 12.478], [7.61, 2.566, 11.391], [8.192, 3.64, 8.983], [0.783, 10.255, 6.316], [3.46, 0.611, 9.348], [5.888, 6.121, 8.883], [4.118, 6.324, 11.922], [10.328, 5.417, 8.261], [1.398, 2.364, 6.81], [1.23, 7.497, 6.235], [6.993, 7.07, 12.791], [8.688, 9.6, 11.486], [1.045, 3.868, 6.386], [2.654, 2.82, 10.455], [9.166, 0.664, 9.181], [3.33, 0.616, 7.741], [4.938, 7.411, 9.28], [5.485, 6.439, 12.822], [4.761, 0.127, 7.202], [5.482, 2.332, 13.058], [8.161, 6.119, 13.46], [5.347, 4.935, 7.861], [3.163, 0.886, 12.166], [4.253, 4.158, 8.77], [6.88, 8.65, 13.234], [7.31, 9.97, 7.417], [1.17, 6.318, 10.303], [9.113, 8.086, 11.084], [4.71, 5.647, 6.545], [8.645, 3.43, 10.503], [0.608, 2.029, 8.191], [0.932, 1.259, 5.681], [1.11, 0.649, 10.429], [3.703, 7.352, 8.223], [4.118, 4.819, 11.332], [5.804, 9.42, 7.486], [5.214, 2.508, 10.483], [9.225, 5.076, 12.807], [8.168, 1.87, 7.036], [10.505, 1.479, 9.589], [9.794, 10.191, 6.913], [7.416, 9.813, 16.051], [6.333, 0.304, 11.65], [2.608, 6.677, 12.472], [0.265, 6.257, 5.792], [1.03, 7.616, 7.865], [5.348, 8.243, 6.417], [2.071, 10.156, 7.334], [5.714, 8.797, 8.989], [7.937, 3.423, 7.409], [10.077, 2.701, 10.54], [8.584, 0.428, 7.66], [2.63, 1.191, 10.636], [4.048, 3.622, 10.262], [1.066, 6.564, 11.923], [6.418, 3.913, 7.232], [10.377, 4.962, 6.699], [2.784, 7.264, 5.807], [4.378, 7.418, 10.763], [10.444, 7.774, 12.007], [8.806, 4.834, 11.263], [2.368, 2.484, 19.469], [0.256, 6.779, 9.03], [6.17, 1.918, 11.631], [7.709, 7.263, 11.313], [2.973, 2.084, 7.111], [9.557, 7.741, 9.562], [0.846, 8.879, 5.465], [0.304, 5.415, 12.794], [8.918, 4.305, 6.454], [8.454, 0.208, 15.2], [3.639, 0.289, 25.397], [10.259, 7.286, 23.934], [6.125, 2.037, 23.634], [6.243, 7.334, 20.143], [6.123, 5.536, 23.641], [7.501, 7.245, 21.715], [2.128, 3.773, 21.542], [2.304, 7.255, 21.467], [7.272, 4.045, 18.27], [4.654, 8.727, 16.025], [0.874, 9.035, 23.642], [6.736, 6.986, 15.352], [0.872, 5.537, 23.647], [8.746, 5.577, 21.419], [5.236, 5.522, 19.946], [2.346, 2.037, 25.026], [3.39, 2.103, 21.268], [8.888, 3.785, 25.402], [8.848, 2.042, 23.438], [4.863, 0.303, 21.627], [6.411, 7.754, 17.988], [3.601, 2.044, 23.442], [4.708, 3.72, 21.741], [10.259, 3.787, 23.931], [8.89, 2.18, 21.264], [10.229, 8.96, 19.864], [0.888, 7.224, 19.954], [6.237, 3.68, 19.892], [6.124, 9.036, 23.638], [4.699, 8.822, 19.702], [4.788, 2.194, 19.606], [3.6, 9.035, 23.445], [3.637, 3.786, 25.4], [8.846, 5.536, 23.446], [2.345, 5.535, 25.03], [3.487, 9.124, 17.799], [0.293, 1.854, 20.429], [8.838, 8.927, 21.324], [2.345, 9.035, 25.029], [9.138, 4.967, 18.369], [8.888, 0.289, 25.392], [8.886, 7.286, 25.404], [7.594, 9.035, 25.026], [10.084, 7.284, 21.775], [10.262, 0.287, 23.925], [6.446, 3.785, 25.452], [3.596, 5.536, 23.444], [7.596, 2.037, 25.022], [3.636, 7.286, 25.399], [5.012, 0.287, 23.928], [6.449, 0.288, 25.452], [1.196, 3.785, 25.458], [3.385, 8.962, 21.286], [7.594, 5.535, 25.029], [0.51, 6.513, 18.04], [3.57, 5.506, 21.257], [1.199, 0.288, 25.452], [1.196, 7.288, 25.462], [6.446, 7.287, 25.454], [7.226, 9.307, 20.165], [9.343, 3.38, 19.539], [9.489, 0.269, 21.801], [5.008, 3.786, 23.926], [8.848, 9.033, 23.444], [4.811, 7.308, 21.76], [2.364, 0.256, 21.162], [0.874, 2.038, 23.638], [5.009, 7.284, 23.928], [1.67, 5.505, 15.818], [5.834, 0.25, 19.817], [8.053, 6.249, 19.521], [7.498, 3.965, 21.402], [3.3, 4.018, 17.402], [0.854, 3.629, 20.014], [3.25, 6.974, 17.616], [4.076, 1.387, 15.315], [2.97, 3.38, 13.801], [4.914, 0.191, 18.002], [9.08, 4.684, 16.296], [2.309, 5.41, 19.674], [6.331, 8.307, 16.331], [10.055, 3.806, 21.877], [0.746, 4.014, 18.203], [9.902, 10.021, 15.221], [8.242, 3.486, 15.334], [9.015, 3.694, 13.676], [2.374, 0.405, 17.866], [2.196, 5.511, 17.415], [0.995, 0.098, 19.549], [3.774, 1.924, 13.711], [1.467, 1.362, 15.41], [7.956, 0.447, 13.678], [7.241, 1.664, 20.19], [3.588, 2.046, 17.864], [8.494, 1.73, 15.841], [1.926, 9.086, 16.299], [0.878, 10.529, 16.327], [10.399, 0.444, 17.756], [10.378, 5.42, 20.166], [6.619, 3.853, 15.242], [2.208, 8.811, 19.412]]}, "run_times": ["melt and quench of 2 cells with the learned potential PET-MAD, 64 runs (173 atoms): 3,276 to 6,754 s each on 4 vCPUs (AMD EPYC).", "r²SCAN relaxation, 128 runs (173 atoms): 110 to 1,056 s each on 16 vCPUs (AMD EPYC, Intel Xeon).", "HSE06 single point, 4 runs (173 atoms): 512 to 878 s each on 16 vCPUs (AMD EPYC, Intel Xeon)."]}